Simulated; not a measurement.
{"material": "amorphous In₃₉Zn₃₆Sn₂₅ oxide", "nominal_atomic_percent": {"In": 15.95, "O": 59.1, "Sn": 10.22, "Zn": 14.72}, "how_its_cells_were_made": "The learned potential PET-MAD-S 1.6 cooled 6 melts of about 100 atoms (starting temperature 3400 to 4000 K) at 75 to 88 K/ps, with its pressure corrected to DFT's, to 45% of their starting temperature, and then to 300 K in a few ps. VASP, in r²SCAN+rVV10 without spin, then relaxed each glass's atoms and volume at 0 K. Springs kept the hot anions from pairing. So fast a quench leaves more disorder than a real glass has, and the composition may really crystallise or unmix.", "cell": "Number 3 of 6. One cell's values scatter about the glass's.", "atoms_in_the_cell": {"In": 16, "O": 59, "Sn": 10, "Zn": 15}, "structure": {"method": "A learned potential's quench, last relaxed in r²SCAN+rVV10 by our DFT code.", "cubic_cell_side_angstrom": 10.752, "positions_angstrom": {"In": [[1.66, 0.33, 9.35], [6.96, 2.94, 6.97], [4.75, 7.9, 4.99], [10.06, 9.68, 6.85], [9.59, 0.66, 0.51], [2.48, 7.69, 8.07], [6.97, 0.49, 9.32], [0.9, 3.83, 0.41], [4.72, 8.63, 10.17], [0.67, 2.19, 3.79], [3.33, 4.28, 2.94], [0.9, 8.41, 0.3], [3.61, 9.42, 2.23], [8.49, 7.97, 3.84], [4.85, 1.36, 4.59], [6.62, 10.39, 1.83]], "O": [[8.47, 7.48, 8.55], [3.08, 1.64, 10.0], [8.27, 10.28, 7.84], [3.02, 8.1, 0.67], [6.87, 4.51, 1.88], [9.95, 6.18, 3.55], [4.95, 4.36, 7.55], [3.81, 0.66, 6.22], [1.76, 0.39, 4.26], [5.4, 3.94, 10.19], [5.7, 1.83, 8.24], [6.36, 6.69, 7.2], [4.49, 2.68, 2.13], [9.93, 7.25, 0.06], [3.73, 3.15, 4.76], [8.81, 2.4, 7.87], [2.75, 4.24, 10.28], [0.49, 8.45, 2.33], [10.69, 2.15, 10.22], [10.11, 0.85, 2.53], [0.67, 8.2, 4.95], [5.9, 9.45, 8.71], [1.55, 6.85, 9.73], [9.73, 0.5, 5.4], [2.22, 10.68, 1.37], [4.5, 5.79, 5.04], [9.58, 4.26, 0.85], [10.66, 4.67, 9.17], [2.07, 5.84, 7.04], [6.44, 7.04, 3.84], [3.06, 8.1, 3.7], [3.32, 8.57, 6.4], [4.35, 5.78, 1.74], [7.66, 4.61, 8.68], [5.5, 8.61, 1.41], [0.76, 2.88, 5.78], [0.39, 8.15, 7.76], [10.12, 5.34, 6.56], [4.18, 6.69, 9.29], [7.95, 9.95, 3.39], [7.99, 10.05, 0.16], [1.53, 5.77, 1.63], [1.99, 5.23, 4.31], [1.75, 2.93, 2.17], [7.42, 1.76, 2.36], [3.15, 9.56, 8.98], [4.98, 10.61, 3.22], [6.84, 1.73, 5.2], [0.82, 0.45, 7.43], [7.88, 2.18, 10.53], [8.73, 8.15, 5.89], [0.1, 10.1, 10.24], [8.07, 7.36, 1.85], [6.5, 6.82, 10.5], [2.61, 3.18, 7.52], [5.93, 9.29, 5.97], [9.41, 3.0, 3.9], [7.71, 4.52, 5.78], [5.63, 0.85, 0.33]], "Sn": [[4.07, 3.0, 8.95], [6.13, 2.76, 0.97], [6.24, 6.52, 1.79], [9.11, 3.46, 9.58], [3.32, 4.61, 6.09], [3.0, 6.1, 0.2], [1.25, 6.91, 3.43], [7.25, 8.59, 7.3], [8.4, 1.06, 4.04], [5.93, 5.64, 8.94]], "Zn": [[0.83, 4.26, 7.49], [9.53, 4.67, 4.87], [0.79, 10.28, 2.78], [10.2, 1.81, 6.77], [3.14, 1.6, 1.24], [4.48, 10.03, 7.32], [2.16, 1.53, 6.32], [6.35, 5.58, 5.22], [8.2, 8.09, 10.49], [8.52, 3.57, 2.32], [8.39, 5.87, 7.27], [2.15, 9.51, 5.19], [0.37, 6.88, 6.24], [9.6, 6.12, 1.55], [10.35, 6.7, 9.01]]}}, "density": {"method": "The volume that VASP's r²SCAN+rVV10 gave after the learned potential's quench.", "known_error": "It was 4% from the measured density (root mean square) in 45 oxide glasses and dense films.", "g_per_cm3": 6.61}, "thermal_conductivity": {"method": "Calculated by the harmonic theory of Allen and Feldman, in r²SCAN+rVV10 without spin, by our plane-wave PAW DFT code. That relaxed the cell's atoms again at its volume, to 0.003 eV/Å, and found its force constants by perturbation theory, at 500 eV and Γ. They were interpolated to 4×4×4 wavevectors, with the long-ranged forces of the Born charges. A mode's diffusivity sums its couplings to the others by the heat flux, and we gave that sum's delta function a Gaussian's standard deviation of 0.99 meV, which is four spacings of the lower half of the modes. The modes have Bose–Einstein statistics, and the structure is frozen at every temperature. Anharmonicity, the long free paths of sound waves, any electrons' heat and a film's interfaces are left out.", "known_error": "It usually reads low, and it failed its check on films. For about 55 bulk oxide glasses at room temperature, it gave a median 0.8 of the measured value, and 0.65 to 1.1 for eight in ten. About a quarter of those were measured as diffusivities, which we multiplied by our own heat capacities. For 19 oxide and nitride films the median was 0.8 too, but that range was 0.5 to 1.6, and it predicted the changes between one laboratory's films no better than assuming none. In–Zn and In–Ga–Zn oxides read 0.45 to 0.75, and no oxide of Hf or Zr could be checked. Other temperatures are nearly unchecked, and the cold values can be much lower still, as Si₃N₄'s was at 100 K.", "at_300_k_w_per_m_k": 0.821, "along_x_y_and_z_at_300_k_w_per_m_k": [0.846, 0.804, 0.813], "by_temperature_w_per_m_k": {"100 K": 0.459, "150 K": 0.602, "200 K": 0.703, "250 K": 0.773, "300 K": 0.821, "400 K": 0.879, "500 K": 0.911, "600 K": 0.93}}, "dielectric_response": {"method": "Perturbation theory in r²SCAN+rVV10 by our DFT code, on a shifted 2×2×2 mesh, with the ions' part from the harmonic modes at Γ. One soft mode can dominate that part in a cell.", "known_error": "These weren't themselves checked against measurements. In 356 oxide cells both constants were a median 2% above those of a method in VASP, whose static constant erred by about 25% against measured oxides. That one was 1.6 to 1.8 times too high for five of nine films with much La or Zr, and only 0.4 to 0.6 of the four highest measured constants, those of Nb₂O₅, SrTa₂O₆, LaLuO₃ and a bismuth borate.", "electronic_dielectric_constant": 4.5, "static_dielectric_constant": 18.0, "mean_born_charges_e": {"In": 3.3, "O": -2.14, "Sn": 4.11, "Zn": 2.15}}, "run_times": ["r²SCAN+rVV10 relaxation, perturbation theory with a field and Allen–Feldman sums in our DFT code (100 atoms): 724 s on 16 vCPUs (AMD EPYC)."]}